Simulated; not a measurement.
{"property": "capture of carriers at a defect's level", "host": "Hf₀.₅Zr₀.₅O₂ in hafnia's polar orthorhombic form, with Hf and Zr in alternate (001) planes", "formula": "HfZrO4", "space_group": "Pc", "defect": "N on a site of O next to Si on a site of Hf", "symbol": "N_O–Si_Hf", "level": "(+2/+1)", "lies_on": "site 3 of O's 4 kinds (2 Hf and 2 Zr at a mean 2.19 Å in the crystal)", "series": ["Capture at the levels of N_O–Si_Hf in Hf₀.₅Zr₀.₅O₂ in hafnia's polar orthorhombic form, with Hf and Zr in alternate (001) planes", "Capture at the (+2/+1) level of N_O in Hf₀.₅Zr₀.₅O₂ in hafnia's polar orthorhombic form, with Hf and Zr in alternate (001) planes, alone and with a neighbouring defect", "Capture at the (+2/+1) level of Si_Hf in Hf₀.₅Zr₀.₅O₂ in hafnia's polar orthorhombic form, with Hf and Zr in alternate (001) planes, alone and with a neighbouring defect"], "method": "Every value is calculated by DFT, and not measured, in our plane-wave PAW DFT code. Each is under its method's name: the screened hybrid HSE06; DD-r²SCAN, which is r²SCAN with a share of 1/ε∞ = 0.205 of unscreened exact exchange; the middle-range hybrid HISS; or plain r²SCAN, whose gap is too narrow. The cell has 144 sites, on r²SCAN's lattice, with one mean-value k-point and smooth cutoffs centred on 510 eV (HSE06 and HISS) and 540 eV (DD-r²SCAN and r²SCAN). Each charge's start came from a search of many sites, shapes and spins in r²SCAN and HSE06, on an earlier build. HSE06 relaxed those starts. To find two states that a downhill path joins, one charge's structure is then given the other charge and relaxed. Each method relaxed both states at those spins, and followed each along the line through the minima, with closed shells kept unpolarised. Lower electronic states were searched for at both minima's structures, and not at the other points. The points take a looser SCF tolerance than the default, which moved a test's energy by under 0.2 meV. Where the carrier leaves its orbital on the defect, the difference of the two curves is extended as a straight line. Levels have Kumagai and Oba's correction (Phys. Rev. B 89, 195205), and count from that method's own band edges. The ions beyond the cell are added, as a second vibration that a point charge displaces, to the relaxation energies, Huang–Rhys factors, light, barriers and cross-sections. Cross-sections follow Alkauskas, Yan and Van de Walle (Phys. Rev. B 90, 075202), on each method's anharmonic curves. All take HSE06's electron–phonon coupling with the bands within 26 meV of the edge, uncorrected for the cell's charge, and a point charge's Sommerfeld factor at HSE06's harmonic mean mass. That analysis is by our own code. There is no spin–orbit coupling, dispersion term, vibrational entropy or narrowing of the gap by vibrations.", "lab_check": {"result": "This kind missed most of the marks that were set before it was compared with measurements. Only its levels passed. The figures are HSE06's, mostly for Si, Ge and GaN, and no gate oxide or silicon nitride was checked.", "levels": "Passed in HSE06 and DD-r²SCAN, and missed in the other two. 55 of 57 were found, and missed by 0.13 eV on average (10% of the gap), and by up to 0.67. DD-r²SCAN's missed by 0.13, HISS's by 0.18 and r²SCAN's by 0.28. Differences within a host missed by 0.14 eV, which is 90% of their mean size, though those over 0.2 eV had the right sign in 93% of pairs. The only three in oxides (Ga₂O₃ and ZnO) were all about 0.4 eV too shallow (34 to 71% of their depth). HSE06's gaps of GaN and AlN are 8% too narrow, and the other hybrids' 5 to 16% too wide. Oxides' gaps may be further off.", "relaxation_energies": "Missed. 20 were too large by 0.17 eV on average (53% of the measured mean), as an offset and not a factor, and the other hybrids' were larger still. In GaN about 0.07 eV of that comes from how the measured ones are defined. Changes within a host were good to 28%, and those over 0.1 eV had the right sign in 96% of pairs. Ten phonon energies were 37% too low, largely as they leave out the ions beyond the cell.", "light": "Missed. All 16 energies were too low, by 0.45 eV on average (17%; DD-r²SCAN's missed by 12% and HISS's by 11%) and by up to 1.3 in ZnO, though changes over 0.2 eV within a host all had the right sign. Ten widths in GaN were within 11% on average, but their order was unreliable.", "cross_sections": "Missed badly. 30 of 44 got a value. The 16 that release under three times their relaxation energy were off by a median factor of 10, and by up to 10⁵. The other 14 were off by a median factor of about 6,000, and by up to 10¹⁰ or more, nearly all too low, as were all 7 at attractive centres.", "barriers": "Missed. The cross-sections' own had a value for only 11, which missed by 0.02 eV on average, or as much as their size. Of the 16 classical barriers on the curves, 8 were under 0.1 eV, and the rest were 0.12 to 2.3 eV. So a high barrier or a small cross-section here doesn't show that the real capture is slow."}, "known_error": "A random sample, of 69 levels of 25 defects, was repeated in HSE06 in a cell about twice as large, at one k-point. In gaps over 2 eV the levels moved by 0.3% of the gap on average, the relaxation energies by 1.5% of their mean and the barriers by 5% of theirs. In narrower gaps those were 1.3%, 7% and 27%, the last mostly in a few cases. Cross-sections typically moved under twofold, but at worst by over 10⁵ (in Ge). By the later, fuller set of those repeats, about one in nine distances between the minima, and one in seven Huang–Rhys factors, moved by 10% or more. Searching 26 crossings in all coordinates changed their barriers by about 20% of their mean, and lowered 5 by over 0.1 eV. In a small cell, VASP's HSE06 repeated 172 sums of the two relaxation energies to 0.3% of their mean in the wider gaps, and to 0.5% in the narrower. In one more it ended in another electronic state, and was 55% higher. A barrier that rests on an extended curve is rough. Searching 61 defects again, with three times the random moves, found a lower state at 7 of their 183 stable charges (4%).", "definitions": "Q is the mass-weighted distance along the straight line from the higher charge's minimum (x = 0) to the lower's (x = 1). A charge's relaxation energy is its energy at the other's structure above its own minimum. Its phonon energy is from the cell's curvature along Q about that minimum, and its Huang–Rhys factor counts the phonons in its relaxation. A barrier on the curves is the least classical energy at which the two states meet, with the carrier at its band's edge. Tunnelling or a crossing off the line can make a real activation energy far lower, and a repulsive centre's field adds to it. Marcus's is (released − λ)²/4λ, for the mean relaxation energy λ, where the two are within twofold. A capture is inverted if it releases more than the final charge's relaxation energy. Light's energies are vertical ones, between the level and that band's edge. They're given where they lie in the gap and both charges keep the carrier on the defect, and don't show that it glows. A width is at half height, for a Gaussian. It takes one vibration along the line for all those in the cell, and so is narrower than they would give wherever soft and stiff ones both take part. A cross-section is for direct capture by many phonons alone, into one final structure, and is the coefficient over √(3kT/m), with the density-of-states mass. It leaves out capture through excited or hydrogen-like states, other vibrations, Auger capture and light, so a real one can be far larger. The carrier is taken to be in its band, though many oxides trap holes by themselves. A host's atom between the sites, with an empty site beside it, has sometimes just swung aside by about 1 Å, with its bonds whole. A small v is a vacancy.", "notes_with_values_in_HSE06_unless_they_name_another_method": ["In this host HSE06 traps a hole with no defect, about 0.35 eV from its band's edge. So a defect binds one only by as much as its level is deeper than that.", "Some of these results are doubtful; see the notes after them."], "band_gap_eV": {"HSE06": 5.62, "DD-r²SCAN": 6.33, "HISS": 6.49, "r²SCAN": 4.47}, "level_above_valence_band_eV": {"HSE06": 2.44, "DD-r²SCAN": 2.85, "HISS": 3.06, "r²SCAN": 1.65}, "distance_between_the_minima_u½Å": {"HSE06": 3.87, "DD-r²SCAN": 3.89, "HISS": 3.87, "r²SCAN": 3.81}, "longest_move_of_an_atom_Å": {"HSE06": 0.29, "DD-r²SCAN": 0.29, "HISS": 0.29, "r²SCAN": 0.28}, "part_of_each_relaxation_energy_from_ions_beyond_the_cell_eV": 0.29, "states": [{"charge": 2, "net_spin_μB": 1, "structure_in_HSE06": "One Si lies 0.65 Å from a 7-fold site of Hf, with 3 O at 1.64 to 1.65 Å and 1 N at 1.81 Å. One N lies between the sites, with 1 O at 1.35 Å, 1 Si at 1.81 Å and 1 Zr at 2.38 Å. A 4-fold site of O is empty, 2.78 Å from the Si and 1.32 Å from the N. Those two atoms are 1.81 Å apart.", "relaxation_energy_eV": {"HSE06": 1.57, "DD-r²SCAN": 1.63, "HISS": 1.72, "r²SCAN": 1.39}, "phonon_energy_meV": {"HSE06": 27, "DD-r²SCAN": 28, "HISS": 29, "r²SCAN": 26}, "Huang_Rhys_factor": {"HSE06": 51.0, "DD-r²SCAN": 52.0, "HISS": 54.0, "r²SCAN": 45.0}}, {"charge": 1, "net_spin_μB": 0, "structure_in_HSE06": "One Si lies 0.46 Å from a 7-fold site of Hf, with 3 O at 1.65 to 1.68 Å and 1 N at 1.77 Å. One N lies between the sites, with 1 O at 1.49 Å, 1 Si at 1.77 Å, 1 Zr at 2.31 Å and 1 Hf at 2.58 Å. A 4-fold site of O is empty, 2.59 Å from the Si and 1.13 Å from the N. Those two atoms are 1.77 Å apart.", "relaxation_energy_eV": {"HSE06": 1.56, "DD-r²SCAN": 1.6, "HISS": 1.67, "r²SCAN": 1.45}, "phonon_energy_meV": {"HSE06": 28, "DD-r²SCAN": 29, "HISS": 29, "r²SCAN": 28}, "Huang_Rhys_factor": {"HSE06": 49.0, "DD-r²SCAN": 50.0, "HISS": 51.0, "r²SCAN": 46.0}}], "electron_capture": {"reaction": "N_O–Si_Hf(+2) + e⁻ → N_O–Si_Hf(+1)", "centre": "attractive", "energy_released_eV": {"HSE06": 3.18, "DD-r²SCAN": 3.48, "HISS": 3.44, "r²SCAN": 2.81}, "Marcus's_barrier_eV": {"HSE06": 0.42, "DD-r²SCAN": 0.54, "HISS": 0.45, "r²SCAN": 0.34}, "emitted_light_eV": {"HSE06": 1.62, "DD-r²SCAN": 1.88, "HISS": 1.77, "r²SCAN": 1.37}, "its_width_at_0_K_eV": {"HSE06": 0.54, "DD-r²SCAN": 0.55, "HISS": 0.57, "r²SCAN": 0.52}, "absorbed_light_that_frees_the_carrier_eV": {"HSE06": 4.75, "DD-r²SCAN": 5.11, "HISS": 5.16, "r²SCAN": 4.2}, "doubts_on_the_cross_section": "With the coupling at N_O–Si_Hf(+2) instead, HSE06 gives 8.3e-20 cm². An attractive centre often captures much faster through its hydrogen-like states.", "direct_multiphonon_cross_section_at_300_K_cm²": {"HSE06": 9.4e-19, "DD-r²SCAN": 2.1e-20, "HISS": 2.3e-19, "r²SCAN": 1.7e-17}, "its_range_among_the_hybrids_in_decades": 1.7, "in_HSE06": {"coupling_eV_per_u½Å": 0.025, "coupling_taken_at": "N_O–Si_Hf(+1)", "Sommerfeld_factor_at_300_K": 18.0, "coefficient_at_300_K_cm³_per_s": 8.2e-12, "cross_section_cm²": {"150 K": 1e-19, "450 K": 7.5e-18}, "its_activation_energy_near_300_K_eV": 0.12}}, "hole_capture": {"reaction": "N_O–Si_Hf(+1) + h⁺ → N_O–Si_Hf(+2)", "centre": "repulsive", "energy_released_eV": {"HSE06": 2.44, "DD-r²SCAN": 2.85, "HISS": 3.06, "r²SCAN": 1.65}, "barrier_rests_on_an_extended_curve_in": "DD-r²SCAN, HISS and r²SCAN", "barrier_on_the_curves_eV": {"r²SCAN": 0.02}, "Marcus's_barrier_eV": {"HSE06": 0.12, "DD-r²SCAN": 0.24, "HISS": 0.27, "r²SCAN": 0.01}, "emitted_light_eV": {"HSE06": 0.87, "DD-r²SCAN": 1.22, "HISS": 1.33, "r²SCAN": 0.27}, "its_width_at_0_K_eV": {"HSE06": 0.55, "DD-r²SCAN": 0.56, "HISS": 0.59}, "absorbed_light_that_frees_the_carrier_eV": {"HSE06": 4.0, "DD-r²SCAN": 4.45, "HISS": 4.72, "r²SCAN": 3.1}, "direct_multiphonon_cross_section_at_300_K_cm²": {"HSE06": 3e-18, "DD-r²SCAN": 9.7e-20, "HISS": 5.8e-20, "r²SCAN": 1.1e-16}, "its_range_among_the_hybrids_in_decades": 1.7, "in_HSE06": {"coupling_eV_per_u½Å": 0.015, "coupling_taken_at": "N_O–Si_Hf(+2)", "Sommerfeld_factor_at_300_K": 0.016, "coefficient_at_300_K_cm³_per_s": 2.2e-11, "cross_section_cm²": {"150 K": 3.1e-19, "450 K": 1.2e-17}, "its_activation_energy_near_300_K_eV": 0.09}}, "agreement_between_methods": {"the_level_lies": {"in the gap's lower half": "HSE06, DD-r²SCAN, HISS and r²SCAN"}, "the_lower_barrier_on_the_curves_is": {"the hole's": "HSE06, DD-r²SCAN, HISS and r²SCAN"}, "the_electron's_capture_is": {"inverted": "HSE06, DD-r²SCAN, HISS and r²SCAN"}, "the_hole's_capture_is": {"inverted": "HSE06, DD-r²SCAN, HISS and r²SCAN"}, "range_of_λ_among_the_hybrids_as_percent_of_its_mean": 8}, "atoms_in_HSE06": {"orbital_that_takes_the_carrier": "By Löwdin's projections at x = 0.5 and one k-point, which can make like atoms differ, it has 59% on N1 (mostly p), 17% on O1 (mostly p) and 6% on O7 (mostly p), and 1% on the half of the atoms that is furthest from the defect.", "bonds_and_near_distances_that_change_most_Å_from_+2_to_+1": ["Hf1–N1 3.040 → 2.581", "O1–N1 1.346 → 1.489", "O6–Hf3 2.442 → 2.321", "Zr3–O7 2.181 → 2.082", "O1–Hf2 2.241 → 2.150", "Hf1–O10 2.039 → 2.118"], "columns": "atom | place at x = 0, in Å from the defect's middle | move to x = 1, in Å | moments at x = 0 and 1, in μB | Bader charges likewise", "nearest_atoms": ["Si1 | -0.89 -0.74 0.95 | 0.13 0.10 -0.11 | 0.03 0.00 | 3.26 3.25", "N1 | 0.39 -0.24 -0.23 | 0.16 0.23 0.05 | 0.61 0.00 | -0.70 -1.19", "O1 | 1.22 -1.29 -0.27 | 0.06 0.00 -0.01 | 0.22 0.00 | -0.85 -0.97", "O2 | -1.47 -1.96 0.01 | 0.04 0.06 -0.04 | 0.02 0.00 | -1.56 -1.56", "O3 | -0.07 -1.40 2.22 | 0.02 0.03 -0.05 | 0.00 0.00 | -1.55 -1.55", "O4 | -1.83 0.43 1.63 | 0.07 0.04 -0.04 | 0.00 0.00 | -1.56 -1.56", "Zr1 | -1.01 2.03 -2.06 | 0.02 -0.01 0.01 | 0.00 0.00 | 2.72 2.72", "Zr2 | 1.83 -0.39 -2.12 | -0.04 -0.01 0.04 | 0.01 0.00 | 2.70 2.69", "O5 | 0.69 1.03 -3.14 | -0.01 0.01 -0.01 | 0.00 0.00 | -1.40 -1.40", "Hf1 | 2.18 2.05 0.67 | -0.07 -0.15 -0.05 | 0.01 0.00 | 2.76 2.75", "O6 | 2.98 0.70 -0.74 | 0.13 -0.07 -0.02 | 0.00 0.00 | -1.39 -1.39", "O7 | 0.80 1.08 1.87 | 0.03 0.10 0.20 | 0.06 0.00 | -1.34 -1.33", "O8 | 1.13 3.50 -0.27 | -0.01 -0.05 -0.01 | 0.00 0.00 | -1.39 -1.39", "O9 | -2.66 -2.10 2.38 | 0.00 0.00 0.01 | 0.00 0.00 | -1.37 -1.36", "Zr3 | -0.82 1.97 3.03 | 0.00 0.01 0.05 | 0.00 0.00 | 2.76 2.75", "Hf2 | 2.13 -3.16 0.58 | -0.01 0.07 -0.01 | 0.01 0.00 | 2.79 2.79", "O10 | 2.70 3.05 2.37 | -0.02 -0.01 -0.07 | 0.00 0.00 | -1.36 -1.36", "Hf3 | 4.72 -0.41 0.56 | 0.01 0.02 -0.03 | 0.00 0.00 | 2.79 2.79"]}, "curves_in_HSE06": {"columns": "x | Q in u½Å | the cell's energy in eV above its own minimum, of N_O–Si_Hf(+2) | of N_O–Si_Hf(+1). Brackets mark a point that the curve leaves out, as one charge's electrons are changing their state there or before it, and a dash one that wasn't obtained.", "points": ["-1.41 | -5.48 | 2.584 | (6.029)", "-1.03 | -3.99 | 1.393 | 4.563", "-0.67 | -2.60 | 0.599 | 3.276", "-0.33 | -1.27 | 0.142 | 2.158", "0.00 | 0.00 | 0.000 | 1.272", "0.25 | 0.97 | 0.082 | 0.735", "0.50 | 1.94 | 0.327 | 0.336", "0.75 | 2.91 | 0.729 | 0.086", "1.00 | 3.87 | 1.279 | 0.000", "1.32 | 5.12 | 2.174 | 0.154", "1.63 | 6.31 | (3.103) | 0.621", "1.92 | 7.45 | – | 1.430", "2.21 | 8.57 | – | 2.642"]}, "host_crystal": {"primitive_cell_Å": ["0.0000 5.0511 0.0000", "-0.0077 0.0000 5.0781", "5.2654 0.0000 -0.0080"], "supercell_matrix": [[-2, 1, -1], [1, -2, -1], [-1, -2, 1]], "nearest_image_Å": 12.5, "means_over_directions_in_r²SCAN": {"optical_permittivity": 4.88, "static_permittivity": 23.6, "mean_longitudinal_optical_phonon_meV": 83}, "masses_of_one_band_and_valley_in_HSE06": {"electron": {"density_of_states": 1.8, "harmonic_mean": 1.8}, "hole": {"density_of_states": 2.5, "harmonic_mean": 1.7}}}, "notes_on_the_results": {"notes_with_values_in_HSE06_unless_they_name_another_method": ["In N_O–Si_Hf(+2), N has left its site.", "In N_O–Si_Hf(+1), N has left its site.", "N_O–Si_Hf(+1) is never the lowest charge (a negative U), by at least 0.22 eV: +2 and -1 are equal at 2.20 eV from the valence band's edge, though their lowest states and its own aren't all on one kind of site."]}, "run_times": ["HSE06 relaxation and search for lower electronic states in our DFT code, 3 runs (144 atoms): 31 to 43 s each on one H100.", "HSE06 in our DFT code: both charges' relaxations, the points of both curves, and the searches for lower electronic states (144 atoms): 286 s on one H100.", "HSE06 relaxation of the perfect supercell, and band edges in the primitive cell, in our DFT code (144 atoms): 24 s on one H200.", "HSE06 electron–phonon couplings with the band edges in our DFT code (144 atoms): 138 s on one H100.", "DD-r²SCAN in our DFT code: both charges' relaxations, the points of both curves, and the searches for lower electronic states (144 atoms): 253 s on one H100.", "DD-r²SCAN relaxation of the perfect supercell, and band edges in the primitive cell, in our DFT code (144 atoms): 24 s on one H200.", "HISS in our DFT code: both charges' relaxations, the points of both curves, and the searches for lower electronic states (144 atoms): 328 s on one H100.", "HISS relaxation of the perfect supercell, and band edges in the primitive cell, in our DFT code (144 atoms): 34 s on one H200.", "r²SCAN in our DFT code: both charges' relaxations, the points of both curves, and the searches for lower electronic states (144 atoms): 1,003 s on 32 vCPUs (AMD EPYC 9755).", "r²SCAN relaxation of the perfect supercell, and band edges in the primitive cell, in our DFT code (144 atoms): 17 s on 32 vCPUs (AMD EPYC)."]}